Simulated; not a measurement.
{"film": "amorphous Ga–Zn oxide (Ga:Zn = 5:1)", "defect": "one H in an oxygen vacancy", "method": "Plane-wave PAW DFT in VASP 6.6.1, with the potentials In_d, Ga_d_GW, Zn, O and H, at 450 eV, in a periodic amorphous cell of about 72 metal atoms, made self-consistent at the one k-point (¼, ¼, ¼). Each run begins with a rough one in PBEsol, which in a charged cell gives a BRMIX warning, as it starts from neutral atoms. Every run is a single point at a structure that r²SCAN relaxed in our DFT code, in a cell that a learned potential had quenched. A defect's structure is a minimum from a search about one site. It needn't be the lowest there, nor its charge the stable one. The cell has one defect for about 100 O, and a uniform background cancels any charge. Its O are matched to the perfect film's by the least movement, which also names any vacant site, and a distance from the defect is from the nearest of that site and its H. r²SCAN and LAK are meta-GGAs, and HSE06 is a screened hybrid. A shift is a core electron's binding energy, as XPS sees it, less its element's mean in the perfect cell. An initial-state shift has no hole, and is that of the depth of r²SCAN's 1s level, for the metals too. A shift with the hole comes from the cost in total energy of taking an electron from one atom's O 1s, In 3d, Ga 2p or Zn 2p shell and out of the cell, while the valence electrons relax, without spin, and the atoms and the other core electrons are held. That cost less the 1s level's depth is set against its mean over eight O, or two atoms of that metal, drawn at random from the perfect cell, and the difference is added to the initial-state shift. A defect's cell is aligned with the perfect one on the levels of the half of the atoms that lie furthest from the defect. The atoms described are any hydroxyl's O, the nearest metal to any H on metal and, where electrons are trapped, the nearby metal or pair of metals whose spheres gain most s electrons in r²SCAN. Beside an H, those must also match the metals that hold the electrons in our DFT code. If that leaves no O or no metal, the most changed one is added, which is that within 4 Å whose 1s level the defect moves most, up or down. In, Ga and Zn count as bonded to O within 2.65, 2.35 and 2.5 Å, and to H within 2.45, 2.2 and 2.25, and H to O within 1.3.", "film's_making": "The film is modelled by 8 cubic, periodic and stoichiometric cells of 174 atoms, with no surface and no hydrogen of their own. A learned potential cooled each from a melt, at 10 K/ps from 1,900 to 700 K, at no pressure. r²SCAN relaxed the cells to zero pressure, though a cube keeps a shear stress of about 1 GPa, and aged them: it put a vacancy (neutral, and +2) or a proton at each O, or a hydride beside each metal atom, relaxed, undid that and relaxed again, and kept any form that was over 0.04 eV lower with no O–O or metal–metal bond. A wider search can still find lower ones. A sputtered or ALD film isn't made so, and its structure may differ.", "known_errors": "An initial-state shift can have the wrong sign beside a defect: in our first 450 or so defects, r²SCAN's hole added 0.4 to 1.0 eV at a hydroxyl, and took 0.3 to 1.0 eV from a metal with trapped electrons, 0.2 ± 0.1 from a hydride's metal and 0.1 ± 0.2 from an O beside a vacancy. Beside a charged defect that was alone, with no free carriers, the shifts would be roughly 0.2 eV higher for each positive charge and lower for each negative one, which can be 100% of them, and that isn't added. The few drawn atoms leave the zero of the shifts with a hole unsure by about 0.04 eV, or 8% of a shift of 0.5 eV. In five defects' cells, a cutoff of 600 eV or four k-points moved r²SCAN's shifts by at most 0.01 eV, or 2% of their mean size. Between gases, such shifts were within about 5% of those of PySCF with all electrons, though each metal had only two or three gases. No larger cell was tried, and no second code has repeated a film.", "lab_check": "Against hydroxyls' measured O 1s shifts in eight crystalline hydroxides and oxyhydroxides, r²SCAN's were 14% (0.16 eV) off on average, mostly too small, which passes our bar of 25%. LAK's and HSE06's were 12% off. In amorphous InGaZnO₄, ZnGa₂O₄ and ZnAl₂O₄, seven separations of O 1s from a metal's line, less the same in that metal's own oxide, were 92% (0.23 eV) off in r²SCAN, which misses that bar, though the sources themselves scatter by 0.1 to 0.3 eV. The shifts of metal–metal bonds in GaSe and InSe had the right sign and were 33% too small, but are too few for a test. No shift at a vacancy or a hydride was checked.", "series": "XPS shifts: single H atoms in oxygen vacancies in amorphous Ga–Zn oxide (Ga:Zn = 5:1)", "cell": {"name": "cell 8, site 161", "atoms_with_no_defect": "Ga60 Zn12 O102", "side_Å": 12.8, "film's_density_g/cm³": 5.2}, "charge": "−1", "hydrogen_is": "H on metal", "metals_about_the_vacant_site_in_the_perfect_film": "Ga2Zn", "atoms_within_4_Å_of_the_defect_or_described_below,_by_their_numbers_in_this_cell,_xyz_in_Å": "the vacant site: 2.10 -0.73 -0.29; H 173: 0.00 0.00 0.00; Ga 58: 0.10 1.60 0.23; Ga 3: 3.00 0.28 0.62; Ga 38: 3.30 -1.98 -0.06; Zn 71: -0.04 -1.21 -1.33; O 148: -1.75 -0.43 -1.82; O 99: 1.94 1.78 0.25; O 104: -0.77 1.92 1.82; O 127: 3.11 -2.93 -1.66; O 101: -0.73 2.51 -1.17; O 108: 0.36 -2.98 -0.68; O 137: 2.59 -0.11 2.48; O 129: 0.37 -2.20 1.93; O 92: 2.95 -3.08 1.38; Ga 12: 2.08 -1.94 2.49; O 152: 0.78 -0.48 -3.04; O 86: -2.09 -0.89 2.10; O 165: 4.67 1.00 0.21; Ga 9: -1.96 1.41 -2.00; O 151: 5.14 -1.79 0.03; Ga 13: 2.34 0.42 -3.39; O 100: 3.89 -0.54 -3.15; Ga 49: -2.19 0.93 2.44; Ga 32: 1.54 -3.95 -1.70; O 171: 2.36 2.17 -2.66; Ga 54: 5.82 -0.18 -0.71; Zn 65: -3.79 -0.18 -0.32; Ga 2: 2.55 3.01 -1.03; Ga 45: 4.52 -2.49 -2.81; Ga 5: -0.99 -2.07 3.22; Ga 33: -0.30 -3.82 0.99", "about_this_form": ["Its H is bonded as at charge +1, and metals nearby trap the two further electrons. Except in Ga-rich films with no In, such forms nearly always lie over their site's form at +1 in HSE06, even with the Fermi level at the conduction edge."], "atoms": [{"line": "O 1s of atom 137", "is": "the most changed O within 4 Å", "neighbours_(and_how_many_O_each_metal_has)": "Ga at 1.86 Å (4 O), Ga at 1.90 Å (4 O), Ga at 1.94 Å (3 O)", "from_the_defect_Å": 2.88, "in_the_perfect_film": "Ga at 1.87 Å (4 O), Ga at 1.87 Å (4 O), Ga at 1.92 Å (4 O)", "moved_from_there_Å": 0.03, "initial-state_shift_in_r²SCAN_eV": 0.52, "of_which_the_change_from_the_perfect_film_eV": -0.38, "shift_with_the_hole_eV": {"r²SCAN": 0.43, "LAK": 0.45, "HSE06": 0.45}}, {"line": "Ga 2p of atom 58", "is": "the nearest metal to an H on metal", "neighbours": "O at 1.84, 1.84 and 1.86 Å; H at 1.62 Å; nearest metal Ga at 3.05 Å", "from_the_defect_Å": 1.62, "in_the_perfect_film": "O at 1.86, 1.90, 1.91, 1.93 and 2.13 Å; nearest metal Ga at 2.76 Å", "moved_from_there_Å": 1.31, "initial-state_shift_in_r²SCAN_eV": 0.58, "of_which_the_change_from_the_perfect_film_eV": 0.25, "shift_with_the_hole_eV": {"r²SCAN": 0.4, "LAK": 0.42, "HSE06": 0.44}}, {"line": "Ga 2p of atom 3", "is": "a metal with a share of the trapped electrons", "neighbours": "O at 1.87, 1.87 and 1.94 Å; nearest metal Ga at 2.39 Å", "from_the_defect_Å": 1.63, "in_the_perfect_film": "O at 1.83, 1.84, 1.84 and 1.87 Å; nearest metal Ga at 2.95 Å", "moved_from_there_Å": 0.34, "s_electrons_gained_in_r²SCAN": 0.11, "initial-state_shift_in_r²SCAN_eV": 0.1, "of_which_the_change_from_the_perfect_film_eV": -0.04, "shift_with_the_hole_eV": {"r²SCAN": -0.29, "LAK": -0.27, "HSE06": -0.29}}, {"line": "Ga 2p of atom 38", "is": "a metal with a share of the trapped electrons", "neighbours": "O at 1.84, 1.84 and 1.87 Å; nearest metal Ga at 2.39 Å", "from_the_defect_Å": 1.76, "in_the_perfect_film": "O at 1.81, 1.81, 1.83 and 1.86 Å; nearest metal Ga at 2.89 Å", "moved_from_there_Å": 0.25, "s_electrons_gained_in_r²SCAN": 0.08, "initial-state_shift_in_r²SCAN_eV": -0.3, "of_which_the_change_from_the_perfect_film_eV": 0.03, "shift_with_the_hole_eV": {"r²SCAN": -0.7, "LAK": -0.72, "HSE06": -0.73}}], "other_atoms_within_4_Å": {"columns": "the atom (and its neighbours), its distance from the defect in Å, its initial-state shift in r²SCAN, and the change in that from the perfect film, in eV", "rows": ["Zn 71 (3 O and 1 H, was 4 O) 1.79 0.76 0.49", "O 148 (Ga2Zn) 2.56 -0.16 -0.22", "O 99 (Ga3) 2.56 0.53 0.09", "O 104 (Ga3) 2.75 0.49 0.26", "O 127 (Ga3) 2.78 0.34 -0.06", "O 101 (Ga3) 2.86 0.48 0.10", "O 108 (Ga2Zn) 2.88 -0.01 0.13", "O 129 (Ga3) 2.95 -0.39 -0.07", "O 92 (Ga2Zn) 3.01 -0.46 -0.20", "Ga 12 (4 O) 3.04 -0.08 -0.15", "O 152 (Ga2Zn) 3.06 0.31 0.21", "O 86 (Ga3) 3.09 0.24 0.03", "O 165 (Ga3) 3.13 -0.28 -0.18", "Ga 9 (4 O) 3.14 -0.10 0.00", "O 151 (Ga3) 3.23 -0.83 -0.20", "Ga 13 (4 O) 3.31 0.31 0.06", "O 100 (Ga3) 3.38 0.24 0.03", "Ga 49 (4 O) 3.41 0.09 0.07", "Ga 32 (4 O) 3.56 -0.23 -0.10", "O 171 (Ga3) 3.75 0.45 -0.14", "Ga 54 (5 O) 3.78 0.15 -0.02", "Zn 65 (4 O) 3.81 0.42 -0.02", "Ga 2 (4 O) 3.83 -0.09 -0.26", "Ga 45 (5 O) 3.91 0.19 0.03", "Ga 5 (5 O) 3.95 -0.40 0.01", "Ga 33 (5 O) 3.96 -0.22 -0.06"]}, "initial-state_shifts_in_r²SCAN_of_the_cell's_101_O": {"mean_change_from_the_perfect_film_of_the_15_within_4_Å_eV": -0.04, "greatest_eV": {"here": 0.78, "at_the_same_sites_in_the_perfect_film": 0.89}, "number_over_+0.8_eV": {"here": 0, "at_the_same_sites_in_the_perfect_film": 2}}, "rough_addition_to_the_shifts_beside_the_defect_if_it_were_alone,_with_no_background_or_free_carriers,_as_a_point_charge_in_the_film's_calculated_static_permittivity_eV": -0.24, "mean_seconds_for_one_hole_on_16_vCPUs,_with_the_last_two_starting_from_r²SCAN's_orbitals": {"the start in PBEsol": 274, "r²SCAN": 395, "LAK": 459, "HSE06": 3577}, "run_times": ["r²SCAN ground state, with core levels and field gradients, in VASP, 2 runs (174 atoms): 622 to 838 s each on 16 vCPUs (AMD EPYC, Intel Xeon).", "single points with a core hole in r²SCAN, then LAK, then HSE06, in VASP, 4 runs (174 atoms): 3,643 to 6,807 s each on 16 vCPUs (AMD EPYC, Intel Xeon).", "LAK ground state, with core levels and field gradients, in VASP (174 atoms): 861 s on 16 vCPUs (AMD EPYC).", "HSE06 ground state, with core levels and field gradients, in VASP (174 atoms): 3,266 s on 16 vCPUs (Intel Xeon)."]}